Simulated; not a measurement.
{"formula": "Sr2Pd4SnSb3", "space_group": "P-4m2", "property": "Mössbauer parameters", "of": {"nucleus": "121Sb"}, "method": {"name": "r²SCAN", "program": "dft", "known_error": "In our tests its isomer shifts missed 16 measured ones by 0.5 mm/s on average, and its quadrupole couplings missed 83 measured ones of various elements, three of them Sb's, by 10% in the median."}, "notes": ["The parameters are for atoms at rest. Velocities are for the γ ray of 37.13 keV. The coupling is eQVzz, for the ground level's tabulated quadrupole moment Q of −543 mb (Stone, IAEA, INDC(NDS)-0833, 2021). A site's number counts its element's sites in the structure's order.", "The isomer shift is against InSb, from the density at the nucleus by a straight line that is fitted to the measured shifts of 16 sites. In our tests that line put InSb itself at +0.47 mm/s, and not at zero. How well it ranks similar crystals hasn't been tested.", "Spin–orbit coupling is left out, which can move the gradients at and beside Sn and Sb. In our tests it moved some heavy elements' by next to nothing, and Bi's in Bi₂Se₃ by over half."], "values": {"sites": {"Sb1": {"isomer_shift_mm_per_s": 0.0, "quadrupole_coupling_mm_per_s": 7.11, "Vzz_1e21_V_per_m2": -16.2, "asymmetry": 0, "Vzz_axis": "along c"}, "Sb2": {"isomer_shift_mm_per_s": 1.37, "quadrupole_coupling_mm_per_s": -1.59, "Vzz_1e21_V_per_m2": 3.63, "asymmetry": 0.65, "Vzz_axis": "along c (towards a neighbouring Pd)"}}, "mean_isomer_shift_mm_per_s": 0.91}, "structure": {"cell": {"a": 4.622, "c": 10.905}, "sites": [["Sr", "2g", 0, 0.5, 0.2408], ["Pd", "1a", 0, 0, 0], ["Pd", "1b", 0.5, 0.5, 0], ["Pd", "2g", 0, 0.5, 0.6304], ["Sn", "1c", 0.5, 0.5, 0.5], ["Sb", "1d", 0, 0, 0.5], ["Sb", "2g", 0, 0.5, 0.8731]], "relaxed_in": "r²SCAN", "starting_structure": "a calculated one from the Alexandria database"}, "ground_state": {"method": "r²SCAN", "program": "dft", "energy_above_hull_meV_per_atom": 0, "magnetic_order": "none"}, "notes_on_the_results": {"notes": ["By Löwdin's projections, Sb1's valence shell holds 1.57 s and 3.40 p electrons, of which the p orbital along the axis of Vzz holds 1.27 electrons, and the two across it 1.06 each on average; Sb2's valence shell holds 1.50 s and 3.56 p electrons, of which the p orbital along the axis of Vzz holds 1.15 electrons, and the two across it 1.21 each on average. These counts move charge from anions to cations, so they compare only between sites with like neighbours, and to about 0.03 electron. In our tests such counts followed large changes of a gradient, but not always those of about 10%. In a few test crystals an s electron was worth about −19 mm/s of shift, and a p electron +1."]}, "run_times": {"this_property": ["r²SCAN single point with electric field gradients (10 atoms, 1,620 k-points): 29 s on 16 vCPUs (AMD EPYC).", "r²SCAN single point with electric field gradients (10 atoms, 784 k-points): 64 s on 4 vCPUs (AMD EPYC).", "r²SCAN single point (10 atoms, 384 k-points): 53 s on 4 vCPUs (AMD EPYC).", "Together these used 16 vCPU-minutes."]}}